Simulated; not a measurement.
{"formula": "K3ClF2", "space_group": "Immm", "property": "orbital make-up of the electronic states", "method": {"name": "r²SCAN+rVV10, with Löwdin's projections of the states", "program": "our DFT code", "known_error": "In our tests on 61 crystals, our DFT code and VASP agreed within 0.05 eV on a centre and 1 point on a share nine times in ten, but another choice of orbitals often changes a share by 10 to 60% of itself, and typically moves a centre by 0.1 eV, or by 0.3 for an early metal's d and 0.7 for a metal's p."}, "notes": ["Our DFT code projects the states on free atoms' orbitals, made orthogonal by Löwdin's method, and our own script averages over energy, so counts and shares are approximate.", "A shell's centre is the mean energy of the middle 80% of its filled states, over all its element's atoms, and its marks are the means around their 10% and 90% points. Its count includes its share of the bonds, so a formally empty shell has one too.", "What a shell has below the lowest energy that is counted, as in the 2s bands of N, O and F, is left out, so its count can be short.", "Energies are from the valence-band top, and states are counted down to −12 eV, or −17 for K 3p. A shell may have gaps between its marks, so its centre is a mean and needn't be a level. Weight in a distant band can pull a mark far out, and the centre too.", "The shares of the highest filled and the lowest empty state are means over any states that are degenerate with them. Those within 0.3 eV can differ, since a flatter band nearby can outweigh that state.", "The remaining notes are on the crystal's structure and ground state.", "The gap of a halide in r²SCAN+rVV10 is typically 25 to 35% too narrow, by our tests."], "caution": "Some of these results are doubtful; see the notes after them.", "values": {"filled_shells": {"K 3p": {"electrons_per_atom": 6.0, "centre_eV": -10.42, "lower_mark_eV": -10.9, "upper_mark_eV": -10.1}, "Cl 3p": {"electrons_per_atom": 5.8, "centre_eV": -0.49, "lower_mark_eV": -0.9, "upper_mark_eV": -0.2}, "F 2p": {"electrons_per_atom": 5.9, "centre_eV": -0.8, "lower_mark_eV": -1.1, "upper_mark_eV": -0.6}}, "shares_within_0.3_eV_of_the_valence_band_top_percent": {"Cl 3p": 94, "F 2p": 4, "the rest": 1}, "shares_within_0.3_eV_of_the_conduction_band_bottom_percent": {"Cl 3p": 1, "F 2p": 1, "the rest": 99}, "shares_of_the_highest_filled_state_percent": {"Cl 3p": 96, "F 2p": 3, "the rest": 1}, "shares_of_the_lowest_empty_state_percent": {"the rest": 100}}, "structure": {"cell": {"a": 4.024, "b": 5.169, "c": 13.375}, "sites": [["K", "2a", 0, 0, 0], ["K", "4j", 0.5, 0, 0.3077], ["Cl", "2c", 0.5, 0.5, 0], ["F", "4i", 0, 0, 0.1886]], "relaxed_in": "r²SCAN+rVV10", "starting_structure": "a calculated one from the Alexandria database"}, "ground_state": {"method": "r²SCAN+rVV10", "program": "our DFT code", "energy_above_hull_meV_per_atom": 38, "magnetic_order": "none"}, "notes_on_the_results": {"notes": ["The highest energy at which K 3p holds most of the states is −10.02 eV, and the next band begins 8.75 eV above that.", "The rest of the states lies in shells that aren't named, such as most elements' outer s, or in no orbital, as between the atoms. At the conduction-band bottom it is so large that the named shells are a poor description. Most metals' empty p shells aren't projected on, so their neighbours' counts and shares take in part of that weight."]}, "run_times": {"this_property": ["Our DFT code, r²SCAN+rVV10 single point with density of states (6 atoms, 7×7×7 k-mesh, 15×15×15 k-mesh for the density of states): 8 s on 16 vCPUs (AMD EPYC)."]}}